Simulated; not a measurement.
{"material": "amorphous Si₀.₅Ti₀.₅O₁.₂₂N₀.₅₂ on InGaP₂", "family": "amorphous insulators on silicon, germanium and other cubic channels", "design": {"channel": "InGaP2", "host": "Ti", "guest": "Si", "share": 0.5, "nitrogen": 0.3}, "what": "one periodic stack of amorphous Si₀.₅Ti₀.₅O₁.₂₂N₀.₅₂ and InGaP₂(001), with two interfaces", "formula": "Ga24In24Ti26N30O71P40Si26", "method": "A stack is periodic, with two abrupt interfaces on InGaP₂(001), and has no native oxide, interlayer, hydrogen or fixed charge. Both of the channel's faces end in Ga and In. The insulator has just enough extra anions to take the electrons of the faces' cut bonds. The channel is an unstrained, ordered cell of eight atoms, and not a random alloy. The insulator was melted and quenched between the faces by the learned potential PET-MAD, with every mass set to 25 u, under restraints that keep the channel whole, its back bonds free of anions, the anions apart and the film unpolarised. Then r²SCAN relaxed it for up to about eight steps at one k-point, with the channel's inner planes held, and lined up the two sides by the potentials at their atoms. The insulator's edges are medians over 6 cells of the glass alone, which PET-MAD quenched and r²SCAN relaxed. They are from PBE0 with 1/ε∞ of exact exchange, in one snapshot of PET-MAD's zero-point and 300 K vibrations. The channel's edges are HSE06's at r²SCAN's lattice, with the valence edge raised as spin–orbit coupling raises r²SCAN's. The code is our DFT code, but for the channel's lattice and spin–orbit shift and the glass's ε∞, which are VASP's.", "check_against_measurements": {"summary": "This method failed its check, against internal photoemission from one group on 12 channels and photoemission from seven groups on silicon. Between channels, a change in the insulator's conduction edge over the channel's valence edge was 0.68 eV off (root mean square), where 0.5 was allowed and predicting no change gives 0.70. A change of insulator was 0.69 eV off for electrons, against 0.64, and 0.87 for holes, against 0.92. Without silica, both were about twice as far off as predicting no change. Against internal photoemission, the conduction edges of insulators other than silica lay 0.5 eV too low on silicon, on average, and 0.5 eV too high on germanium. Barriers for holes were 0.7 eV too high on average, and Al₂O₃'s and HfO₂'s on silicon 0.9 to 2.3 eV too high. Nine of the alloy channels weren't compared, SiGe among them. The channel's gap, which the barrier for electrons subtracts, is unchecked, as are the density, the permittivity and the bonds.", "properties": {}}, "caveats": ["The potential feels no long-range field, and it sets where the ions near the interface end up, and so the interface's dipole. Melting eight pairs again in r²SCAN moved their mean barriers by up to 0.7 eV, and the standard errors leave that out.", "A stack has a gap if r²SCAN gives it over 0.3 eV at its one k-point. The others are averaged in, and the mean is unsound if they are the majority.", "By our own rule, a cell is partly crystallised if its cations' strongest Bragg peak is over half a perfect crystal's. Glassy ones have 0.15 to 0.4 of it, and some lie between.", "The hybrid's gaps of these glasses can miss those of real films by about 2 eV either way. Silica's is 9.9 eV against a measured 8.9 (Afanas'ev and Stesmans, 2000)."], "this_stack": {"electron_barrier_ev": 1.082, "hole_barrier_ev": 1.747, "r2scan_gap_at_one_k_point_ev": 1.326}, "mean_of_all_stacks": {"electron_barrier_ev": 1.148, "hole_barrier_ev": 1.683, "percent_with_a_gap": 100.0}, "partly_crystallised": false, "strongest_bragg_peak_of_the_cations": 0.159, "mean_atom_of_the_channel_faces": {"bonds_to_insulator_anions": 2.25, "bonds_to_insulator_cations": 0.25, "bonds_along_the_face": 0.0, "share_with_under_four_bonds": 0.062}, "largest_force_left_ev_angstrom": 0.028, "quench_ps": 13.8, "structure_from_learned_potential": {"lattice_angstrom": [[11.355, 0.0, 0.0], [0.0, 11.355, 0.0], [0.0, 0.0, 31.796]], "sites_fractional": [["Ga", 0.0422, 0.0089, 0.4404], ["In", 0.2478, 0.2907, 0.4546], ["Ga", 0.9599, 0.4802, 0.4511], ["In", 0.2821, 0.7509, 0.4499], ["Ga", 0.4834, 0.0085, 0.4353], ["In", 0.7337, 0.2258, 0.437], ["Ga", 0.4752, 0.4623, 0.4555], ["In", 0.7549, 0.7867, 0.4507], ["P", 0.1034, 0.3871, 0.4033], ["P", 0.3703, 0.1466, 0.3977], ["P", 0.1277, 0.8587, 0.4024], ["P", 0.3994, 0.6193, 0.4035], ["P", 0.6069, 0.3703, 0.3965], ["P", 0.9004, 0.1167, 0.4024], ["P", 0.6092, 0.8777, 0.3996], ["P", 0.8792, 0.6391, 0.4071], ["Ga", 0.0058, 0.2557, 0.3572], ["In", 0.2516, 0.002, 0.3563], ["Ga", 0.9976, 0.7472, 0.3577], ["In", 0.2505, 0.5037, 0.3591], ["Ga", 0.4966, 0.2489, 0.3533], ["In", 0.7521, 0.9988, 0.3561], ["Ga", 0.5, 0.7455, 0.3562], ["In", 0.7496, 0.5035, 0.3589], ["P", 0.1144, 0.125, 0.3125], ["P", 0.3856, 0.375, 0.3125], ["P", 0.1144, 0.625, 0.3125], ["P", 0.3856, 0.875, 0.3125], ["P", 0.6144, 0.125, 0.3125], ["P", 0.8856, 0.375, 0.3125], ["P", 0.6144, 0.625, 0.3125], ["P", 0.8856, 0.875, 0.3125], ["Ga", 0.0, 0.0, 0.2678], ["In", 0.25, 0.25, 0.2678], ["Ga", 0.0, 0.5, 0.2678], ["In", 0.25, 0.75, 0.2678], ["Ga", 0.5, 0.0, 0.2678], ["In", 0.75, 0.25, 0.2678], ["Ga", 0.5, 0.5, 0.2678], ["In", 0.75, 0.75, 0.2678], ["P", 0.1144, 0.375, 0.2232], ["P", 0.3856, 0.125, 0.2232], ["P", 0.1144, 0.875, 0.2232], ["P", 0.3856, 0.625, 0.2232], ["P", 0.6144, 0.375, 0.2232], ["P", 0.8856, 0.125, 0.2232], ["P", 0.6144, 0.875, 0.2232], ["P", 0.8856, 0.625, 0.2232], ["Ga", 0.0, 0.25, 0.1786], ["In", 0.25, 0.0, 0.1786], ["Ga", 0.0, 0.75, 0.1786], ["In", 0.25, 0.5, 0.1786], ["Ga", 0.5, 0.25, 0.1786], ["In", 0.75, 0.0, 0.1786], ["Ga", 0.5, 0.75, 0.1786], ["In", 0.75, 0.5, 0.1786], ["P", 0.1144, 0.125, 0.1339], ["P", 0.3856, 0.375, 0.1339], ["P", 0.1144, 0.625, 0.1339], ["P", 0.3856, 0.875, 0.1339], ["P", 0.6144, 0.125, 0.1339], ["P", 0.8856, 0.375, 0.1339], ["P", 0.6144, 0.625, 0.1339], ["P", 0.8856, 0.875, 0.1339], ["Ga", 0.9962, 0.004, 0.0909], ["In", 0.2576, 0.2483, 0.0862], ["Ga", 0.0023, 0.4989, 0.0903], ["In", 0.2602, 0.7399, 0.0902], ["Ga", 0.5044, 0.0011, 0.0906], ["In", 0.7587, 0.2407, 0.0865], ["Ga", 0.5079, 0.4906, 0.0904], ["In", 0.7554, 0.7473, 0.0878], ["P", 0.1203, 0.3879, 0.0444], ["P", 0.4073, 0.1224, 0.0423], ["P", 0.1286, 0.8871, 0.0536], ["P", 0.3929, 0.6075, 0.046], ["P", 0.6313, 0.3818, 0.0434], ["P", 0.8874, 0.107, 0.0392], ["P", 0.6368, 0.8954, 0.0457], ["P", 0.8969, 0.6208, 0.0414], ["Ga", 0.0122, 0.2467, 0.0061], ["In", 0.2495, 0.0057, 0.0024], ["Ga", 0.0244, 0.7624, 0.0108], ["In", 0.2443, 0.5159, 0.992], ["Ga", 0.5454, 0.2418, 0.9979], ["In", 0.7819, 0.9546, 0.9806], ["Ga", 0.5013, 0.7674, 0.0184], ["In", 0.7691, 0.4948, 0.993], ["O", 0.9645, 0.8923, 0.8795], ["O", 0.4183, 0.5101, 0.5795], ["Si", 0.7307, 0.5183, 0.5884], ["O", 0.3097, 0.0419, 0.6699], ["Si", 0.2071, 0.4846, 0.8274], ["O", 0.8135, 0.8347, 0.5717], ["O", 0.9387, 0.5039, 0.679], ["Ti", 0.7079, 0.4002, 0.4989], ["N", 0.6857, 0.5273, 0.9349], ["N", 0.0951, 0.105, 0.6376], ["N", 0.994, 0.6758, 0.8316], ["Ti", 0.8524, 0.0187, 0.8872], ["N", 0.5103, 0.7733, 0.7126], ["O", 0.6486, 0.7813, 0.5045], ["N", 0.5911, 0.7323, 0.8841], ["O", 0.6655, 0.6342, 0.564], ["O", 0.3637, 0.1246, 0.8052], ["Ti", 0.4459, 0.5389, 0.7811], ["O", 0.5984, 0.1516, 0.764], ["O", 0.039, 0.3436, 0.6351], ["Si", 0.7637, 0.47, 0.8934], ["O", 0.2801, 0.1151, 0.9111], ["Ti", 0.8057, 0.2446, 0.5626], ["O", 0.7319, 0.6575, 0.7122], ["O", 0.9025, 0.5102, 0.8898], ["Si", 0.1775, 0.7866, 0.6619], ["N", 0.773, 0.7821, 0.8194], ["O", 0.6968, 0.5609, 0.4856], ["O", 0.3892, 0.5629, 0.7262], ["Si", 0.6919, 0.0633, 0.7403], ["O", 0.2486, 0.348, 0.8307], ["O", 0.6886, 0.1003, 0.6902], ["Ti", 0.2934, 0.4139, 0.6894], ["N", 0.1945, 0.5069, 0.6626], ["Ti", 0.3228, 0.2711, 0.7886], ["O", 0.6797, 0.1983, 0.9664], ["N", 0.6636, 0.9166, 0.7432], ["N", 0.3286, 0.4371, 0.4846], ["O", 0.887, 0.8168, 0.6925], ["N", 0.111, 0.9011, 0.6896], ["O", 0.0384, 0.6787, 0.915], ["Si", 0.3755, 0.1734, 0.6707], ["O", 0.8748, 0.0016, 0.6397], ["Ti", 0.8844, 0.6242, 0.7168], ["Si", 0.6175, 0.6463, 0.5154], ["O", 0.5079, 0.1879, 0.551], ["O", 0.6285, 0.4981, 0.6247], ["Si", 0.9312, 0.0789, 0.7847], ["Si", 0.9889, 0.0393, 0.6094], ["O", 0.4897, 0.7783, 0.5662], ["Ti", 0.2846, 0.0223, 0.5024], ["O", 0.8806, 0.1398, 0.9249], ["O", 0.2527, 0.8257, 0.6207], ["Ti", 0.0642, 0.5477, 0.6326], ["Si", 0.0027, 0.8522, 0.7242], ["O", 0.7024, 0.5134, 0.8499], ["N", 0.7624, 0.1904, 0.5112], ["O", 0.4518, 0.6467, 0.6467], ["Si", 0.4821, 0.5173, 0.6252], ["Si", 0.1666, 0.0395, 0.6803], ["N", 0.9508, 0.8603, 0.9696], ["Ti", 0.9215, 0.9154, 0.5398], ["O", 0.1201, 0.03, 0.4906], ["O", 0.3809, 0.9054, 0.7726], ["O", 0.4116, 0.2114, 0.7196], ["O", 0.1239, 0.5188, 0.787], ["O", 0.0611, 0.7097, 0.6471], ["N", 0.0143, 0.7175, 0.7462], ["Ti", 0.5608, 0.1088, 0.5957], ["O", 0.4869, 0.6005, 0.5023], ["N", 0.56, 0.3344, 0.4857], ["O", 0.9964, 0.3002, 0.7151], ["N", 0.1032, 0.5481, 0.5733], ["O", 0.8697, 0.0252, 0.828], ["O", 0.4477, 0.9473, 0.9139], ["Si", 0.7969, 0.2476, 0.9424], ["N", 0.8772, 0.544, 0.5943], ["Ti", 0.0577, 0.2152, 0.537], ["Ti", 0.5314, 0.8394, 0.7735], ["O", 0.3627, 0.9208, 0.4653], ["N", 0.982, 0.5448, 0.5048], ["Ti", 0.0891, 0.6587, 0.5272], ["Si", 0.7026, 0.0509, 0.5069], ["Si", 0.4982, 0.2018, 0.5003], ["Si", 0.9414, 0.3584, 0.6742], ["Si", 0.3907, 0.9858, 0.8153], ["O", 0.6023, 0.7254, 0.9753], ["N", 0.5324, 0.9417, 0.8288], ["O", 0.9727, 0.9376, 0.7656], ["Si", 0.0152, 0.6112, 0.7842], ["O", 0.7066, 0.8175, 0.6369], ["O", 0.3678, 0.8416, 0.9951], ["N", 0.0316, 0.1801, 0.7895], ["N", 0.502, 0.1817, 0.6422], ["O", 0.1722, 0.2471, 0.5756], ["O", 0.8995, 0.54, 0.7648], ["O", 0.7079, 0.1761, 0.6045], ["Si", 0.5308, 0.2654, 0.7439], ["O", 0.9556, 0.3395, 0.5535], ["O", 0.8106, 0.9582, 0.492], ["N", 0.2225, 0.8855, 0.9336], ["O", 0.8218, 0.1063, 0.7537], ["O", 0.3786, 0.6653, 0.9404], ["N", 0.724, 0.9587, 0.9123], ["O", 0.833, 0.3774, 0.4606], ["N", 0.2411, 0.6733, 0.5081], ["Si", 0.2926, 0.7673, 0.9596], ["Si", 0.0895, 0.2313, 0.7458], ["O", 0.3274, 0.9763, 0.5559], ["Si", 0.407, 0.6795, 0.6945], ["N", 0.5859, 0.0887, 0.4744], ["O", 0.7669, 0.3267, 0.9008], ["O", 0.5233, 0.9453, 0.613], ["Si", 0.0125, 0.5924, 0.8759], ["O", 0.8181, 0.3082, 0.6588], ["O", 0.0085, 0.808, 0.5158], ["Ti", 0.8757, 0.8457, 0.6319], ["Ti", 0.5788, 0.9015, 0.8835], ["O", 0.0125, 0.8996, 0.595], ["N", 0.2632, 0.2675, 0.6579], ["O", 0.2939, 0.9497, 0.8518], ["N", 0.3532, 0.1632, 0.4909], ["Ti", 0.3424, 0.5437, 0.5273], ["O", 0.2101, 0.3174, 0.7468], ["O", 0.434, 0.4258, 0.6597], ["O", 0.3292, 0.5573, 0.8196], ["O", 0.2735, 0.7311, 0.6933], ["O", 0.1779, 0.6957, 0.9819], ["O", 0.6527, 0.9918, 0.5514], ["O", 0.1563, 0.1764, 0.9831], ["O", 0.4164, 0.2706, 0.965], ["N", 0.7274, 0.3949, 0.557], ["Ti", 0.2701, 0.2485, 0.9464], ["Ti", 0.6616, 0.6666, 0.8347], ["N", 0.4636, 0.3623, 0.7777], ["O", 0.1313, 0.5144, 0.8689], ["N", 0.9473, 0.0964, 0.5621], ["Si", 0.9673, 0.4881, 0.5555], ["Si", 0.1479, 0.2459, 0.6264], ["Ti", 0.6363, 0.8415, 0.5795], ["Ti", 0.9167, 0.8301, 0.8205], ["Ti", 0.3851, 0.8745, 0.5931], ["Si", 0.3107, 0.9779, 0.9017], ["O", 0.8822, 0.3259, 0.9747], ["O", 0.0873, 0.2601, 0.4866], ["O", 0.221, 0.3973, 0.9435], ["O", 0.617, 0.3233, 0.7091], ["Ti", 0.6628, 0.8025, 0.6985], ["N", 0.5436, 0.6688, 0.7925], ["Ti", 0.6679, 0.2364, 0.6641], ["Ti", 0.5577, 0.6434, 0.9314], ["Ti", 0.0475, 0.8335, 0.925], ["O", 0.1405, 0.1157, 0.7208]]}, "structure_after_r2scan": {"lattice_angstrom": [[11.355, 0.0, 0.0], [0.0, 11.355, 0.0], [0.0, 0.0, 31.796]], "sites_fractional": [["Ga", 0.0341, 0.0028, 0.4395], ["In", 0.2402, 0.29, 0.4586], ["Ga", 0.9509, 0.4766, 0.4543], ["In", 0.2788, 0.7479, 0.4512], ["Ga", 0.4832, 0.0032, 0.4377], ["In", 0.7235, 0.2227, 0.4412], ["Ga", 0.4734, 0.4428, 0.4473], ["In", 0.7352, 0.7514, 0.4459], ["P", 0.0983, 0.3828, 0.4059], ["P", 0.3698, 0.1431, 0.3995], ["P", 0.1243, 0.854, 0.4024], ["P", 0.399, 0.6194, 0.4037], ["P", 0.6062, 0.3612, 0.3942], ["P", 0.8929, 0.1186, 0.4043], ["P", 0.6061, 0.8741, 0.3992], ["P", 0.8802, 0.6296, 0.4056], ["Ga", 0.0026, 0.2531, 0.3581], ["In", 0.2497, 0.9997, 0.3574], ["Ga", 0.9969, 0.7461, 0.357], ["In", 0.247, 0.5011, 0.3605], ["Ga", 0.4904, 0.2416, 0.3526], ["In", 0.7511, 0.9982, 0.3572], ["Ga", 0.4961, 0.7447, 0.3555], ["In", 0.7478, 0.5003, 0.358], ["P", 0.1144, 0.125, 0.3125], ["P", 0.3856, 0.375, 0.3125], ["P", 0.1144, 0.625, 0.3125], ["P", 0.3856, 0.875, 0.3125], ["P", 0.6144, 0.125, 0.3125], ["P", 0.8856, 0.375, 0.3125], ["P", 0.6144, 0.625, 0.3125], ["P", 0.8856, 0.875, 0.3125], ["Ga", 0.0, 0.0, 0.2678], ["In", 0.25, 0.25, 0.2678], ["Ga", 0.0, 0.5, 0.2678], ["In", 0.25, 0.75, 0.2678], ["Ga", 0.5, 0.0, 0.2678], ["In", 0.75, 0.25, 0.2678], ["Ga", 0.5, 0.5, 0.2678], ["In", 0.75, 0.75, 0.2678], ["P", 0.1144, 0.375, 0.2232], ["P", 0.3856, 0.125, 0.2232], ["P", 0.1144, 0.875, 0.2232], ["P", 0.3856, 0.625, 0.2232], ["P", 0.6144, 0.375, 0.2232], ["P", 0.8856, 0.125, 0.2232], ["P", 0.6144, 0.875, 0.2232], ["P", 0.8856, 0.625, 0.2232], ["Ga", 0.0, 0.25, 0.1786], ["In", 0.25, 0.0, 0.1786], ["Ga", 0.0, 0.75, 0.1786], ["In", 0.25, 0.5, 0.1786], ["Ga", 0.5, 0.25, 0.1786], ["In", 0.75, 0.0, 0.1786], ["Ga", 0.5, 0.75, 0.1786], ["In", 0.75, 0.5, 0.1786], ["P", 0.1144, 0.125, 0.1339], ["P", 0.3856, 0.375, 0.1339], ["P", 0.1144, 0.625, 0.1339], ["P", 0.3856, 0.875, 0.1339], ["P", 0.6144, 0.125, 0.1339], ["P", 0.8856, 0.375, 0.1339], ["P", 0.6144, 0.625, 0.1339], ["P", 0.8856, 0.875, 0.1339], ["Ga", 0.9933, 0.0061, 0.0912], ["In", 0.2541, 0.2502, 0.0862], ["Ga", 0.9999, 0.5007, 0.0903], ["In", 0.2568, 0.7427, 0.09], ["Ga", 0.5018, 0.0025, 0.0907], ["In", 0.7555, 0.2431, 0.0869], ["Ga", 0.5048, 0.4934, 0.0909], ["In", 0.7523, 0.7489, 0.0883], ["P", 0.1164, 0.3896, 0.0444], ["P", 0.398, 0.1194, 0.0425], ["P", 0.1224, 0.8886, 0.0539], ["P", 0.3874, 0.607, 0.0463], ["P", 0.6233, 0.3808, 0.0448], ["P", 0.8801, 0.1068, 0.0402], ["P", 0.6305, 0.8946, 0.046], ["P", 0.8895, 0.6209, 0.042], ["Ga", 0.0027, 0.2486, 0.0079], ["In", 0.237, 0.0077, 0.0011], ["Ga", 0.0139, 0.7642, 0.0119], ["In", 0.2397, 0.5172, 0.9906], ["Ga", 0.5313, 0.2409, 0.0005], ["In", 0.7688, 0.9579, 0.9817], ["Ga", 0.4912, 0.7694, 0.0186], ["In", 0.7597, 0.4928, 0.9947], ["O", 0.9469, 0.893, 0.8817], ["O", 0.4032, 0.5182, 0.58], ["Si", 0.7127, 0.5298, 0.5905], ["O", 0.2955, 0.0456, 0.6767], ["Si", 0.1874, 0.4869, 0.8309], ["O", 0.7981, 0.8461, 0.5768], ["O", 0.9236, 0.5071, 0.6827], ["Ti", 0.6932, 0.4026, 0.5015], ["N", 0.6698, 0.5279, 0.938], ["N", 0.0838, 0.1084, 0.6429], ["N", 0.9722, 0.6767, 0.8358], ["Ti", 0.8355, 0.0201, 0.8893], ["N", 0.4921, 0.7744, 0.7164], ["O", 0.6476, 0.7873, 0.5016], ["N", 0.5675, 0.7258, 0.8845], ["O", 0.6531, 0.6457, 0.5647], ["O", 0.3474, 0.1258, 0.8091], ["Ti", 0.426, 0.5396, 0.784], ["O", 0.5831, 0.1544, 0.769], ["O", 0.024, 0.3455, 0.6402], ["Si", 0.7443, 0.4679, 0.8962], ["O", 0.2739, 0.1097, 0.9168], ["Ti", 0.7873, 0.2565, 0.5685], ["O", 0.7134, 0.6641, 0.7156], ["O", 0.883, 0.5075, 0.8926], ["Si", 0.1632, 0.791, 0.6663], ["N", 0.7511, 0.7861, 0.8241], ["O", 0.6704, 0.5632, 0.486], ["O", 0.3738, 0.5621, 0.7282], ["Si", 0.6738, 0.0655, 0.7443], ["O", 0.2328, 0.3515, 0.8351], ["O", 0.6689, 0.1015, 0.6941], ["Ti", 0.2821, 0.4209, 0.691], ["N", 0.1826, 0.5121, 0.6646], ["Ti", 0.3047, 0.2727, 0.7928], ["O", 0.6664, 0.1942, 0.9698], ["N", 0.6439, 0.9185, 0.7473], ["N", 0.3349, 0.4402, 0.4811], ["O", 0.8717, 0.8224, 0.6959], ["N", 0.0968, 0.9037, 0.6948], ["O", 0.0161, 0.6762, 0.9198], ["Si", 0.3606, 0.1766, 0.6762], ["O", 0.8597, 0.0128, 0.6442], ["Ti", 0.8647, 0.627, 0.7203], ["Si", 0.6034, 0.6593, 0.5166], ["O", 0.4929, 0.1952, 0.5533], ["O", 0.6097, 0.5134, 0.6263], ["Si", 0.9123, 0.0799, 0.7883], ["Si", 0.9766, 0.0464, 0.6144], ["O", 0.4799, 0.7893, 0.57], ["Ti", 0.2761, 0.0189, 0.5025], ["O", 0.865, 0.138, 0.9284], ["O", 0.2387, 0.8326, 0.6256], ["Ti", 0.0494, 0.5529, 0.6365], ["Si", 0.9861, 0.8541, 0.7282], ["O", 0.6809, 0.5093, 0.8528], ["N", 0.7491, 0.1993, 0.5177], ["O", 0.4299, 0.6528, 0.649], ["Si", 0.4638, 0.5262, 0.6261], ["Si", 0.1519, 0.0428, 0.6861], ["N", 0.9382, 0.8643, 0.9713], ["Ti", 0.9109, 0.9218, 0.5437], ["O", 0.1189, 0.0249, 0.4872], ["O", 0.3624, 0.9058, 0.7762], ["O", 0.3974, 0.2148, 0.7249], ["O", 0.101, 0.518, 0.791], ["O", 0.0489, 0.7117, 0.6523], ["N", 0.9927, 0.7194, 0.7507], ["Ti", 0.5425, 0.1175, 0.5991], ["O", 0.4672, 0.6335, 0.5065], ["N", 0.554, 0.3281, 0.4846], ["O", 0.9779, 0.3031, 0.7198], ["N", 0.0822, 0.5593, 0.5771], ["O", 0.8465, 0.0259, 0.8307], ["O", 0.4335, 0.938, 0.9164], ["Si", 0.7818, 0.2465, 0.9454], ["N", 0.8578, 0.5543, 0.5979], ["Ti", 0.0417, 0.2305, 0.5436], ["Ti", 0.5117, 0.839, 0.7768], ["O", 0.3601, 0.9177, 0.4672], ["N", 0.9658, 0.5494, 0.5073], ["Ti", 0.0765, 0.6628, 0.5294], ["Si", 0.695, 0.0568, 0.5125], ["Si", 0.4891, 0.2002, 0.5023], ["Si", 0.9252, 0.3615, 0.6785], ["Si", 0.3733, 0.987, 0.8185], ["O", 0.5854, 0.7373, 0.9726], ["N", 0.5142, 0.9414, 0.832], ["O", 0.9541, 0.9388, 0.7696], ["Si", 0.9939, 0.6122, 0.7884], ["O", 0.687, 0.8278, 0.6417], ["O", 0.3543, 0.8405, 0.9969], ["N", 0.0106, 0.1826, 0.7946], ["N", 0.4852, 0.1875, 0.6466], ["O", 0.1588, 0.2555, 0.5814], ["O", 0.877, 0.5436, 0.7685], ["O", 0.6899, 0.1807, 0.6091], ["Si", 0.5161, 0.2689, 0.7491], ["O", 0.9372, 0.3521, 0.5585], ["O", 0.8085, 0.9737, 0.5], ["N", 0.2072, 0.8822, 0.9356], ["O", 0.8052, 0.106, 0.7563], ["O", 0.3589, 0.6582, 0.9443], ["N", 0.7083, 0.9562, 0.9137], ["O", 0.819, 0.3797, 0.4633], ["N", 0.2261, 0.6669, 0.5077], ["Si", 0.2765, 0.7658, 0.9624], ["Si", 0.0696, 0.2335, 0.7509], ["O", 0.3109, 0.9771, 0.5576], ["Si", 0.3894, 0.6811, 0.6975], ["N", 0.5815, 0.088, 0.4776], ["O", 0.7467, 0.325, 0.9044], ["O", 0.5041, 0.9557, 0.6171], ["Si", 0.992, 0.5922, 0.8798], ["O", 0.8019, 0.312, 0.6622], ["O", 0.0005, 0.8133, 0.5209], ["Ti", 0.8585, 0.8574, 0.636], ["Ti", 0.5632, 0.8955, 0.8855], ["O", 0.9967, 0.9052, 0.6013], ["N", 0.2488, 0.2707, 0.6637], ["O", 0.277, 0.9499, 0.8549], ["N", 0.3454, 0.161, 0.4922], ["Ti", 0.3412, 0.548, 0.525], ["O", 0.1914, 0.3175, 0.7525], ["O", 0.4183, 0.4306, 0.6597], ["O", 0.3075, 0.5621, 0.8216], ["O", 0.257, 0.7337, 0.6982], ["O", 0.1631, 0.6954, 0.9851], ["O", 0.6368, 0.9989, 0.5558], ["O", 0.1451, 0.1785, 0.9846], ["O", 0.4027, 0.2828, 0.9685], ["N", 0.7079, 0.4043, 0.5599], ["Ti", 0.2594, 0.2513, 0.9485], ["Ti", 0.6452, 0.6625, 0.8366], ["N", 0.4468, 0.3655, 0.7828], ["O", 0.113, 0.5179, 0.8725], ["N", 0.9397, 0.1037, 0.5668], ["Si", 0.9473, 0.5008, 0.5592], ["Si", 0.1343, 0.2496, 0.632], ["Ti", 0.6224, 0.8527, 0.5856], ["Ti", 0.8967, 0.83, 0.8232], ["Ti", 0.3695, 0.8809, 0.5962], ["Si", 0.2974, 0.9733, 0.9047], ["O", 0.8676, 0.3264, 0.977], ["O", 0.0823, 0.2628, 0.4929], ["O", 0.2054, 0.3966, 0.9433], ["O", 0.601, 0.3262, 0.7137], ["Ti", 0.6435, 0.8078, 0.7022], ["N", 0.5274, 0.6665, 0.7945], ["Ti", 0.6512, 0.2393, 0.6686], ["Ti", 0.5408, 0.6411, 0.933], ["Ti", 0.0304, 0.8328, 0.9262], ["O", 0.1213, 0.1175, 0.7265]]}, "definitions": "The barrier for holes is the channel's valence edge less the insulator's, and that for electrons is the insulator's conduction edge less the channel's. By our own rule, the glass's valence edge passes over one filled level for every 20 anions, which in oxides usually puts it 0.2 to 0.7 eV under the highest, and with nitrogen can put it further. Its conduction edge passes over up to as many empty levels that are spread over fewer than ten atoms.", "run_times": ["r²SCAN and HSE06 on the channel's crystal in our DFT code (8 atoms): 85 s on 16 vCPUs (Intel Xeon).", "melt, quench and vibrations of the glass with PET-MAD, 6 runs (115 atoms): 1,496 to 3,101 s each on 4 vCPUs (AMD EPYC).", "r²SCAN relaxation of the glass in our DFT code, 6 runs (115 atoms): 349 to 1,073 s each on 16 vCPUs (Intel Xeon).", "levels of the glass in our DFT code, once with HSE06 and twice with dielectric-dependent PBE0, 6 runs (115 atoms): 582 to 804 s each on 16 vCPUs (Intel Xeon).", "melt and quench of the insulator on the channel with PET-MAD, 10 runs (241 atoms): 625 to 1,534 s each on 16 vCPUs (AMD EPYC, Intel Xeon).", "r²SCAN relaxation of the stack in our DFT code, 10 runs (241 atoms): 265 to 491 s each on 16 vCPUs (Intel Xeon)."]}